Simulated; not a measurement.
{"formula": "Sr3BiO6", "space_group": "R-3", "property": "plasma frequency and Fermi velocity", "method": {"name": "r²SCAN", "program": "The DFT code and BoltzTraP2 26.3.1", "known_error": "In our tests on 28 metals, its plasma frequencies missed the measured ones by 13% in the median and were mostly too high, most of all in the magnets Fe and FeSn, at 1.7 and 2.6 times the measured."}, "notes": ["BoltzTraP2 interpolated the bands from 568 irreducible k-points. The sums over the Fermi surface are at 300 K, without spin–orbit coupling. The plasma frequency is Drude's, unscreened. All electrons are taken to have one mean free path λ, which isn't calculated. Correlations that make electrons heavier are left out.", "These are the figures of the magnetic order that is given, and can change much with that order.", "The remaining notes are on the crystal's structure and ground state.", "r²SCAN can give a metal moments that are too large, or that the real one lacks, and can choose the wrong order."], "caution": "The crystal's structure or ground state is in some doubt; see the notes after the results.", "values": {"plasma_frequency_eV": 0.72, "rms_fermi_velocity_1e5_m_per_s": 0.77, "resistivity_times_mean_free_path_1e-16_ohm_m2": 82.3, "lowest_plasma_frequency_eV": 0.6, "highest_plasma_frequency_eV": 0.77, "resistivity_times_mean_free_path_along_best_axis_1e-16_ohm_m2": 75.4, "resistivity_times_mean_free_path_along_worst_axis_1e-16_ohm_m2": 101, "spin_polarisation_of_current_percent": -100}, "structure": {"cell": {"a": 6.211, "c": 14.778}, "sites": [["Sr", "3a", 0, 0, 0], ["Sr", "6c", 0, 0, 0.2706], ["Bi", "3b", 0, 0, 0.5], ["O", "18f", 0.0408, 0.2891, 0.5846]], "relaxed_in": "r²SCAN", "starting_structure": "a calculated one from the Alexandria database"}, "ground_state": {"method": "r²SCAN", "program": "dft", "energy_above_hull_meV_per_atom": 111, "magnetic_order": "ferromagnetic", "kind_of_order_is_decided_in_this_method": false}, "notes_on_the_results": {"notes": ["The plasma frequency is 0.77 eV in the ab plane and 0.60 along c, with a root mean square of 0.72.", "The resistivity times λ is 75.4 × 10⁻¹⁶ Ω m² in the ab plane and 101 along c, with a harmonic mean of 82.3.", "The mean plasma frequency is 0.00 eV for the majority spin and 0.72 eV for the minority spin, which add in squares. In these sums the two spins have 0.00 and 0.54 states per eV and atom. With one relaxation time, the current's spin polarisation is 100%, in favour of the minority spin.", "The remaining notes are on the crystal's structure and ground state.", "Another structure of this formula, one from Alexandria in space group R-3 too but with its atoms arranged differently, lies 19 meV per atom below the crystal.", "The crystal's carriers and moments are those of holes in its anions' p bands. A functional without exact exchange spreads such holes too far, and so can a hybrid on the same symmetric structure. A real crystal would probably trap them, on single anions or in bonds between two, and not be a magnetic metal."]}, "run_times": {"this_property": ["r²SCAN single point with band energies, 5 runs (10 atoms, 8×8×8 k-mesh, spin-polarised): from 14 s (bands at 90 k-points) to 23 s (bands at 320 k-points) on 16 vCPUs (AMD EPYC), summing to 94 s.", "BoltzTraP2, band interpolation and Boltzmann transport, 3 runs (10 atoms): from 6 s (12 bands, 90 irreducible k-points) to 7 s (13 bands, 568 irreducible k-points) on 4 vCPUs (AMD EPYC), summing to 20 s.", "Together these used 26 vCPU-minutes."]}}